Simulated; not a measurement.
{"material": "K₀.₅Ag₀.₅Ta₀.₇₅Nb₀.₂₅O₃/Ba₀.₅Pb₀.₅TiO₃ on SrTiO₃(001)", "family": "junctions of perovskite oxides", "design": {"substrate": "SrTiO3", "face": "001", "first": "K0.5Ag0.5Ta0.75Nb0.25O3", "second": "Ba0.5Pb0.5TiO3"}, "junction": "K₀.₅Ag₀.₅Ta₀.₇₅Nb₀.₂₅O₃/Ba₀.₅Pb₀.₅TiO₃ on SrTiO₃(001)", "structure": "perovskite", "substrate": "SrTiO₃", "face": "(001)", "method": {"program": "dft", "version": "0.2.0 for most permittivities and relaxations of superlattices", "settings": "PAW at 520 eV. Each layer is relaxed in r²SCAN as a strained bulk crystal. Its band edges are those of a dielectric-dependent hybrid, which is PBE0 with its share of exact exchange set once to the inverse of the layer's electronic permittivity in r²SCAN. r²SCAN adds the shifts from a finer k-mesh and from spin–orbit coupling. The potentials at the atoms of an r²SCAN superlattice line up the two layers, whose middles are held while the interfaces relax, and the barriers are the mean of its two interfaces'."}, "check_against_measurements": {"summary": "The barrier for holes was compared with five measured junctions (Schafranek et al., 2011; Treske et al., 2015; Baniecki et al., 2017; Kim et al., 2019; Hoffmann et al., 2026), which are too few for a verdict. Two of the five are photoemission values that their authors think 0.3 and 0.4 eV too small, and two more junctions were left out since laboratories disagree. Its mean error was 0.58 eV in a value, more than the measured values' mean size of 0.34 eV, and 0.43 eV in a change between two junctions, which beats predicting no change (0.73 eV) only through one of the five. Two barriers calculated as 1.1 eV were measured as 0.16 and 0.30 eV, and one calculated as −0.54 eV as 0.15 eV. HSE06, which hadn't been chosen beforehand, did better on the same five, with 0.37 eV in a value and 0.16 eV in a change. The barrier for electrons did worse than predicting no change, with a mean error of 1.2 eV on six junctions, whose values were derived from valence offsets and gaps, or from tunnelling fits that their authors call underestimates (Kim et al., 2017 and 2019; Cho et al., 2021). Alloys and the gaps are unchecked.", "properties": {"barrier for holes": {"bar": "missed, with too few cases, an error in a change of 0.43 eV, against a bar of 0.35 and 0.73 for predicting no change, and an error in a value of 0.58 eV, against a bar of 0.17", "least_change_taken_as_resolved": "0.75 eV"}}, "failed": {"barrier for electrons": "an error in a change of 0.83 eV, against a bar of 0.13 and 0.27 for predicting no change"}}, "warnings": "An alloy is one small ordered cell, the interfaces are undoped, and the atoms don't vibrate. Whether a layer could be grown, or would relax its strain, separate or take another structure, is untested. Each bulk layer keeps a centre of inversion, so a ferroelectric is calculated unpolarised. The superlattice's free planes can polarise. In five junctions with a titanate, barring their moves in the plane changed the r²SCAN line-up by up to 0.05 eV. Relaxed in the DFT code's r²SCAN, eleven alloys' lattice constants lay from 0.1% below to 0.8% above the interpolated ones, so an alloy's strains can be out by that much. Two B cations in equal amounts are in rock-salt order, whose gap may be far from a random alloy's. The layers share an AO plane at one interface and a BO₂ plane at the other, and the barriers are the mean of the two. Those planes leave no charge even where the cations' valences differ, so any electron gas is left out.", "definitions": "The barrier for electrons is the second layer's conduction edge less the first's, and that for holes is the first's valence edge less the second's. Of the four methods, the last is the result, and the only one that the check against measurements speaks of. The substrate only sets the lattice in the plane. Strain is positive under tension, against a lattice that in an alloy is interpolated linearly between calculated ones.", "barriers_from_the_first_layer_into_the_second_eV": {"r²SCAN": {"electrons": 0.035, "holes": -0.353}, "HSE06": {"electrons": 0.183, "holes": -0.748}, "dielectric-dependent hybrid": {"electrons": 0.03, "holes": -0.763}, "that hybrid with spin–orbit coupling": {"electrons": 0.037, "holes": -0.734}}, "calculated_alignment": "between straddling and staggered, as one barrier is under 0.1 eV", "layers": [{"material": "K₀.₅Ag₀.₅Ta₀.₇₅Nb₀.₂₅O₃", "is_an_ordered_model_of_an_alloy": true, "strains_along_the_cell_vectors_in_the_plane_percent": [-1.36, -1.36], "principal_strains_in_the_plane_percent": [-1.36, -1.36], "strain_along_the_growth_percent": 0.89, "mean_bonds_A": {"Ta–O": 1.978, "Nb–O": 1.98}, "mean_B_O_B_angles_degrees": {"in the plane": 167.2, "across the plane": 169.9}, "electronic_permittivity_r2scan": 5.57, "share_of_exact_exchange": 0.18, "orbitals_of_the_edges_r2scan": {"valence": {"O 2p": 0.477, "Ag 4d": 0.523}, "conduction": {"O 2p": 0.007, "Ta 5d": 0.418, "Nb 4d": 0.564, "Ag 4d": 0.009}}, "gap_eV": {"r²SCAN": 2.074, "HSE06": 3.116, "dielectric-dependent hybrid": 3.234, "that hybrid with spin–orbit coupling": 3.162}, "structure_before_relaxing_A": {"symbols": ["O", "O", "O", "O", "O", "O", "O", "O", "O", "O", "O", "O", "Ta", "Ta", "Ta", "Nb", "K", "Ag", "K", "Ag"], "cell": [[5.524, 0.0, 0.0], [0.0, 5.524, 0.0], [0.0, 0.0, 7.984192]], "positions": [[1.2429, 1.5191, -0.19962], [4.0049, 1.2429, 0.19962], [1.5191, 4.2811, -0.19962], [4.2811, 4.0049, 0.19962], [0.276179, 0.0, 1.996048], [2.485821, 2.762, 1.996048], [1.2429, 1.5191, 4.191716], [4.0049, 1.2429, 3.792476], [1.5191, 4.2811, 4.191716], [4.2811, 4.0049, 3.792476], [-0.276179, 0.0, 5.988144], [3.038179, 2.762, 5.988144], [0.0, 0.0, 0.0], [2.762, 2.762, 0.0], [0.0, 0.0, 3.992096], [2.762, 2.762, 3.992096], [2.762, 0.0, 1.996048], [0.0, 2.762, 1.996048], [2.762, 0.0, 5.988144], [0.0, 2.762, 5.988144]]}, "structure_after_relaxing_A": {"symbols": ["O", "O", "O", "O", "O", "O", "O", "O", "O", "O", "O", "O", "Ta", "Ta", "Ta", "Nb", "K", "Ag", "K", "Ag"], "cell": [[5.524, 0.0, 0.0], [0.0, 5.524, 0.0], [0.000807, -3.1e-05, 7.98984]], "positions": [[1.257333, 1.504802, 7.805803], [4.016158, 1.253371, 0.000851], [1.50865, 4.270598, 7.988989], [4.267474, 4.019168, 0.184037], [0.092579, 0.148904, 1.998424], [2.611282, 2.670174, 1.994771], [1.252537, 1.50884, 4.179627], [4.012398, 1.250526, 3.99418], [1.51241, 4.273443, 3.99566], [4.27227, 4.015129, 3.810214], [5.432228, -0.148934, 5.991417], [2.913525, 2.853795, 5.99507], [-0.0, -0.0, -0.0], [2.762, 2.762, -0.0], [0.000404, -1.5e-05, 3.99492], [2.762404, 2.761985, 3.99492], [2.784867, -0.023183, 2.000052], [0.017452, 2.746694, 2.000625], [2.73994, 0.023152, 5.989789], [-0.016645, 2.777275, 5.989215]]}}, {"material": "Ba₀.₅Pb₀.₅TiO₃", "is_an_ordered_model_of_an_alloy": true, "strains_along_the_cell_vectors_in_the_plane_percent": [-1.46, -1.46], "principal_strains_in_the_plane_percent": [-1.46, -1.46], "strain_along_the_growth_percent": 1.21, "mean_bonds_A": {"Ti–O": 1.971}, "mean_B_O_B_angles_degrees": {"in the plane": 179.4, "across the plane": 180.0}, "electronic_permittivity_r2scan": 6.72, "share_of_exact_exchange": 0.149, "orbitals_of_the_edges_r2scan": {"valence": {"O 2p": 0.739, "Pb 6s": 0.26}, "conduction": {"Ti 3d": 0.998}}, "gap_eV": {"r²SCAN": 1.756, "HSE06": 2.552, "dielectric-dependent hybrid": 2.501, "that hybrid with spin–orbit coupling": 2.465}, "structure_before_relaxing_A": {"symbols": ["O", "O", "O", "O", "O", "O", "O", "O", "O", "O", "O", "O", "Ti", "Ti", "Ti", "Ti", "Ba", "Pb", "Ba", "Pb"], "cell": [[5.524, 0.0, 0.0], [0.0, 5.524, 0.0], [0.0, 0.0, 7.999412]], "positions": [[1.2429, 1.5191, -0.199962], [4.0049, 1.2429, 0.199962], [1.5191, 4.2811, -0.199962], [4.2811, 4.0049, 0.199962], [0.276232, 0.0, 1.999853], [2.485768, 2.762, 1.999853], [1.2429, 1.5191, 4.199668], [4.0049, 1.2429, 3.799744], [1.5191, 4.2811, 4.199668], [4.2811, 4.0049, 3.799744], [-0.276232, 0.0, 5.999559], [3.038232, 2.762, 5.999559], [0.0, 0.0, 0.0], [2.762, 2.762, 0.0], [0.0, 0.0, 3.999706], [2.762, 2.762, 3.999706], [2.762, 0.0, 1.999853], [0.0, 2.762, 1.999853], [2.762, 0.0, 5.999559], [0.0, 2.762, 5.999559]]}, "structure_after_relaxing_A": {"symbols": ["O", "O", "O", "O", "O", "O", "O", "O", "O", "O", "O", "O", "Ti", "Ti", "Ti", "Ti", "Ba", "Pb", "Ba", "Pb"], "cell": [[5.524, 0.0, 0.0], [0.0, 5.524, 0.0], [0.0, 0.0, 8.024767]], "positions": [[1.37416, 1.387846, 8.024655], [4.149729, 1.387726, 0.000211], [1.374271, 4.136274, 8.024557], [4.14984, 4.136154, 0.000113], [0.000248, -8.2e-05, 2.006192], [2.761633, 2.762015, 2.006192], [1.37416, 1.387846, 4.012496], [4.149729, 1.387726, 4.012173], [1.374271, 4.136274, 4.012594], [4.14984, 4.136154, 4.012271], [5.523752, 8.2e-05, 6.018575], [2.762367, 2.761985, 6.018575], [-0.0, 0.0, 0.0], [2.762, 2.762, 0.0], [-0.0, 0.0, 4.012384], [2.762, 2.762, 4.012384], [2.762056, -6e-06, 2.006192], [0.000102, 2.761954, 2.006192], [2.761944, 6e-06, 6.018575], [-0.000102, 2.762046, 6.018575]]}}], "superlattice": {"thicknesses_A": {"Ba₀.₅Pb₀.₅TiO₃": 22.1, "K₀.₅Ag₀.₅Ta₀.₇₅Nb₀.₂₅O₃": 26.0}, "atoms_held": [1, 3, 6, 8, 11, 14, 17, 20, 23, 26, 29, 31, 34, 36, 39, 42, 45, 48, 51, 53, 56, 59, 63, 66, 70, 73, 76, 79, 82, 85, 89, 92, 95, 98, 102, 105, 108, 111, 115, 118], "structure_before_relaxing_A": {"symbols": ["O", "O", "O", "O", "O", "O", "O", "O", "O", "O", "O", "O", "O", "O", "O", "O", "O", "O", "O", "O", "O", "O", "O", "O", "O", "O", "O", "O", "O", "O", "O", "O", "O", "Ti", "Ti", "Ti", "Ti", "Ti", "Ti", "Ti", "Ti", "Ti", "Ti", "Ti", "Ba", "Ba", "Ba", "Pb", "Pb", "Pb", "Ba", "Ba", "Pb", "Pb", "Pb", "O", "O", "O", "O", "O", "O", "O", "O", "O", "O", "O", "O", "O", "O", "O", "O", "O", "O", "O", "O", "O", "O", "O", "O", "O", "O", "O", "O", "O", "O", "O", "O", "O", "O", "O", "O", "O", "O", "O", "Ta", "Ta", "Ta", "Ta", "Ta", "Ta", "Ta", "Ta", "Ta", "Ta", "Nb", "Nb", "Nb", "K", "K", "K", "Ag", "Ag", "Ag", "K", "K", "K", "K", "Ag", "Ag", "Ag"], "cell": [[5.524, 0.0, 0.0], [0.0, 5.524, 0.0], [0.002623, -0.000101, 48.035089]], "positions": [[1.376783, 1.387745, 48.034977], [1.37416, 1.387846, 8.024655], [1.37416, 1.387846, 16.049422], [4.149729, 1.387726, 8.024978], [4.149729, 1.387726, 16.049745], [1.376894, 4.136173, 48.034879], [1.374271, 4.136274, 8.024557], [1.374271, 4.136274, 16.049324], [4.14984, 4.136154, 8.02488], [4.14984, 4.136154, 16.049647], [0.000248, 5.523918, 2.006192], [5.524248, 5.523918, 10.030959], [5.524248, 5.523918, 18.055726], [2.761633, 2.762015, 2.006192], [2.761633, 2.762015, 10.030959], [2.761633, 2.762015, 18.055726], [1.37416, 1.387846, 4.012496], [1.37416, 1.387846, 12.037263], [1.37416, 1.387846, 20.06203], [4.149729, 1.387726, 4.012173], [4.149729, 1.387726, 12.03694], [4.149729, 1.387726, 20.061707], [1.374271, 4.136274, 4.012594], [1.374271, 4.136274, 12.037361], [1.374271, 4.136274, 20.062128], [4.14984, 4.136154, 4.012271], [4.14984, 4.136154, 12.037038], [4.14984, 4.136154, 20.061805], [5.523752, 8.2e-05, 6.018575], [5.523752, 8.2e-05, 14.043342], [2.762367, 2.761985, 6.018575], [2.762367, 2.761985, 14.043342], [2.762367, 2.761985, 22.068109], [0.0, 0.0, -0.0], [5.524, 0.0, 8.024767], [5.524, 0.0, 16.049534], [2.762, 2.762, 8.024767], [2.762, 2.762, 16.049534], [5.524, 0.0, 4.012384], [5.524, 0.0, 12.037151], [5.524, 0.0, 20.061918], [2.762, 2.762, 4.012384], [2.762, 2.762, 12.037151], [2.762, 2.762, 20.061918], [2.762056, 5.523994, 2.006192], [2.762056, -6e-06, 10.030959], [2.762056, -6e-06, 18.055726], [5.524102, 2.761954, 2.006192], [5.524102, 2.761954, 10.030959], [5.524102, 2.761954, 18.055726], [2.761944, 6e-06, 6.018575], [2.761944, 6e-06, 14.043342], [5.523898, 2.762046, 6.018575], [5.523898, 2.762046, 14.043342], [5.523898, 2.762046, 22.068109], [1.256728, 1.504825, 23.881532], [1.257535, 1.504794, 31.871372], [1.258342, 1.504763, 39.861212], [4.01636, 1.253363, 24.06642], [4.017167, 1.253332, 32.05626], [4.017974, 1.253301, 40.0461], [4.016158, 1.253371, 0.000851], [1.508045, 4.270621, 24.064718], [1.508852, 4.27059, 32.054558], [1.509659, 4.270559, 40.044398], [4.267676, 4.01916, 24.249606], [4.268483, 4.019129, 32.239446], [4.26929, 4.019098, 40.229286], [4.267474, 4.019168, 0.184037], [0.092781, 0.148896, 26.063993], [0.093588, 0.148865, 34.053833], [0.094395, 0.148834, 42.043673], [2.611484, 2.670166, 26.06034], [2.612291, 2.670135, 34.05018], [2.613098, 2.670104, 42.04002], [1.252739, 1.508832, 28.245196], [1.253546, 1.508801, 36.235036], [1.254353, 1.50877, 44.224876], [4.0126, 1.250518, 28.059749], [4.013407, 1.250487, 36.049589], [4.014214, 1.250456, 44.039429], [1.512612, 4.273435, 28.061229], [1.513419, 4.273404, 36.051069], [1.514226, 4.273373, 44.040909], [4.272472, 4.015121, 27.875783], [4.273279, 4.01509, 35.865623], [4.274086, 4.015059, 43.855463], [5.431623, 5.375089, 22.067146], [5.43243, 5.375058, 30.056986], [5.433237, 5.375027, 38.046826], [5.434044, 5.374996, 46.036666], [2.913727, 2.853787, 30.060639], [2.914534, 2.853756, 38.050479], [2.915341, 2.853725, 46.040319], [5.524202, -8e-06, 24.065569], [5.525009, -3.9e-05, 32.055409], [5.525816, -7e-05, 40.045249], [2.762202, 2.761992, 24.065569], [2.763009, 2.761961, 32.055409], [2.763816, 2.76193, 40.045249], [2.762, 2.762, -0.0], [5.524606, -2.3e-05, 28.060489], [5.525413, -5.4e-05, 36.050329], [5.52622, -8.5e-05, 44.040169], [2.762606, 2.761977, 28.060489], [2.763413, 2.761946, 36.050329], [2.76422, 2.761915, 44.040169], [2.785069, 5.500809, 26.065621], [2.785876, 5.500778, 34.055461], [2.786683, 5.500747, 42.045301], [0.017654, 2.746686, 26.066194], [0.018461, 2.746655, 34.056034], [0.019268, 2.746624, 42.045874], [2.739335, 0.023175, 22.065518], [2.740142, 0.023144, 30.055358], [2.740949, 0.023113, 38.045198], [2.741756, 0.023082, 46.035038], [5.507557, 2.777267, 30.054784], [5.508364, 2.777236, 38.044624], [5.509171, 2.777205, 46.034464]]}, "structure_after_relaxing_A": {"symbols": ["O", "O", "O", "O", "O", "O", "O", "O", "O", "O", "O", "O", "O", "O", "O", "O", "O", "O", "O", "O", "O", "O", "O", "O", "O", "O", "O", "O", "O", "O", "O", "O", "O", "Ti", "Ti", "Ti", "Ti", "Ti", "Ti", "Ti", "Ti", "Ti", "Ti", "Ti", "Ba", "Ba", "Ba", "Pb", "Pb", "Pb", "Ba", "Ba", "Pb", "Pb", "Pb", "O", "O", "O", "O", "O", "O", "O", "O", "O", "O", "O", "O", "O", "O", "O", "O", "O", "O", "O", "O", "O", "O", "O", "O", "O", "O", "O", "O", "O", "O", "O", "O", "O", "O", "O", "O", "O", "O", "O", "Ta", "Ta", "Ta", "Ta", "Ta", "Ta", "Ta", "Ta", "Ta", "Ta", "Nb", "Nb", "Nb", "K", "K", "K", "Ag", "Ag", "Ag", "K", "K", "K", "K", "Ag", "Ag", "Ag"], "cell": [[5.524, 0.0, 0.0], [0.0, 5.524, 0.0], [0.002623, -0.000101, 48.035089]], "positions": [[1.389649, 1.347845, 48.012962], [1.37416, 1.387846, 8.024655], [1.386289, 1.35004, 16.046358], [4.149729, 1.387726, 8.024978], [4.148546, 1.344695, 16.048366], [1.377608, 4.136768, 48.056914], [1.374271, 4.136274, 8.024557], [1.385603, 4.105332, 16.046039], [4.14984, 4.136154, 8.02488], [4.166115, 4.092135, 16.052563], [0.012634, 5.455776, 2.05309], [5.524248, 5.523918, 10.030959], [5.527598, 5.447526, 18.058526], [2.765333, 2.751375, 1.995439], [2.761633, 2.762015, 10.030959], [2.784315, 2.758027, 18.056172], [1.390406, 1.350506, 4.033517], [1.37416, 1.387846, 12.037263], [1.377441, 1.3578, 20.077052], [4.140975, 1.346561, 4.024799], [4.149729, 1.387726, 12.03694], [4.163247, 1.349576, 20.056822], [1.382301, 4.090749, 4.023141], [1.374271, 4.136274, 12.037361], [1.379389, 4.085222, 20.058059], [4.160533, 4.081026, 4.010735], [4.14984, 4.136154, 12.037038], [4.191988, 4.061612, 20.029966], [5.521543, -0.07142, 6.038276], [5.523752, 8.2e-05, 14.043342], [2.773778, 2.769498, 6.023915], [2.762367, 2.761985, 14.043342], [2.835908, 2.793805, 22.0749], [-0.02252, 0.041974, -0.1119], [5.524, 0.0, 8.024767], [5.513255, 0.07458, 16.041104], [2.762, 2.762, 8.024767], [2.740652, 2.811581, 16.047319], [5.519274, 0.095545, 3.979543], [5.524, 0.0, 12.037151], [5.507118, 0.099747, 20.060174], [2.748392, 2.812429, 4.047058], [2.762, 2.762, 12.037151], [2.728829, 2.820587, 20.052636], [2.755375, 5.550024, 2.018391], [2.762056, -6e-06, 10.030959], [2.750888, 0.031922, 18.071141], [5.492112, 2.927367, 2.065678], [5.524102, 2.761954, 10.030959], [5.461439, 2.917774, 18.030491], [2.760077, 0.021122, 6.02735], [2.761944, 6e-06, 14.043342], [5.509295, 2.875151, 6.037938], [5.523898, 2.762046, 14.043342], [5.465484, 2.877443, 21.84774], [1.298942, 1.45939, 23.982374], [1.257535, 1.504794, 31.871372], [1.260837, 1.502345, 39.865741], [4.039431, 1.253965, 24.048245], [4.017167, 1.253332, 32.05626], [4.017018, 1.251305, 40.041057], [4.159312, 1.348889, 0.027656], [1.498388, 4.23811, 24.049629], [1.508852, 4.27059, 32.054558], [1.511039, 4.267271, 40.040274], [4.292732, 3.991073, 24.181704], [4.268483, 4.019129, 32.239446], [4.271985, 4.012957, 40.220884], [4.172778, 4.131377, 0.072721], [0.067226, 0.098049, 26.071653], [0.093588, 0.148865, 34.053833], [0.08292, 0.136683, 42.036377], [2.658757, 2.69274, 26.067247], [2.612291, 2.670135, 34.05018], [2.624458, 2.678279, 42.029338], [1.258076, 1.500332, 28.22224], [1.253546, 1.508801, 36.235036], [1.211563, 1.553239, 44.174337], [4.010441, 1.236928, 28.065142], [4.013407, 1.250487, 36.049589], [3.988722, 1.244905, 44.029085], [1.518901, 4.268777, 28.066098], [1.513419, 4.273404, 36.051069], [1.519784, 4.295731, 44.035256], [4.287948, 3.996834, 27.910685], [4.273279, 4.01509, 35.865623], [4.262935, 4.024358, 43.897636], [5.48859, 5.422791, 22.074296], [5.438293, 5.379177, 30.062604], [5.433237, 5.375027, 38.046826], [5.475245, 5.449067, 46.026952], [2.907422, 2.846734, 30.066446], [2.914534, 2.853756, 38.050479], [2.850903, 2.8049, 46.021466], [5.520407, 0.020407, 24.066454], [5.525009, -3.9e-05, 32.055409], [5.524066, -0.000283, 40.048873], [2.753339, 2.770423, 24.058545], [2.763009, 2.761961, 32.055409], [2.764193, 2.763103, 40.023225], [2.748708, 2.785021, -0.066166], [5.515493, 0.008789, 28.065425], [5.525413, -5.4e-05, 36.050329], [5.556098, -0.017239, 44.046364], [2.761364, 2.775761, 28.059379], [2.763413, 2.761946, 36.050329], [2.781013, 2.728059, 43.995684], [2.777257, 5.507724, 26.058466], [2.785876, 5.500778, 34.055461], [2.791934, 5.492158, 42.033948], [0.021646, 2.751075, 26.080927], [0.018461, 2.746655, 34.056034], [0.01382, 2.749096, 42.047895], [2.744363, 0.025213, 21.988032], [2.738498, 0.023665, 30.057856], [2.740949, 0.023113, 38.045198], [2.757611, 0.006177, 46.057721], [5.510692, 2.774345, 30.055518], [5.508364, 2.777236, 38.044624], [5.522421, 2.782775, 46.101941]]}}, "run_times": ["r²SCAN relaxation of a strained layer in the DFT code, 4 runs (20 atoms): 26 to 98 s each on 16 vCPUs (AMD EPYC).", "r²SCAN bands and permittivity of a strained layer in the DFT code, 2 runs (20 atoms): 89 to 96 s each on 16 vCPUs (AMD EPYC).", "r²SCAN, HSE06, dielectric-dependent hybrid and spin–orbit levels of a strained layer in the DFT code, 2 runs (20 atoms): 130 to 191 s each on 16 vCPUs (AMD EPYC, Intel Xeon).", "r²SCAN relaxation of the superlattice (120 atoms): 341 s on 16 vCPUs (AMD EPYC)."]}